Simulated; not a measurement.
{"formula": "CuGaP2Cl4", "space_group": "Ccce", "property": "refractive index and optical absorption", "method": {"name": "r²SCAN+rVV10 by independent particles, moved to HSE06's gap, without excitons, local fields, phonons or spin–orbit coupling", "program": "dft", "known_error": "In our tests on 54 crystals with direct gaps over 1.2 eV, it missed the refractive index measured below the gap by 3% on average, while Abbe numbers were about a quarter too high, and absorption near the edge was often only half the measured."}, "notes": ["Local fields would lower the index and the absorption most for light polarised perpendicular to its layers. In our tests on four layered semiconductors, that index less the one within the layers was 0.2 to 0.6 too high, so a large birefringence may be half the real one, and a small one many times too small or of the wrong sign.", "The onsets rest on HSE06's gap, which is too narrow in such halides, and leave out excitons, which lower a real edge and so take back part of that error. In our tests on five, that gap lay from 1.5 eV under the measured edge of absorption to 0.3 above it.", "Coordinates of k are in the reciprocal axes of the conventional cell.", "The remaining notes are on the crystal's structure and ground state.", "r²SCAN binds monovalent Cu in halides too weakly against divalent Cu and the metal, by 0.3 to 0.5 eV for each Cu atom in our tests against measurement. So it makes the real CuCl, CuBr and CuI unstable, and halides with less Cu too stable.", "r²SCAN+rVV10 puts Cu's and Ag's filled d levels too high, so such a compound's gap is typically 1 to 2 eV too narrow, and can close."], "values": {"refractive_index_at_long_wavelengths": 2.0, "electronic_permittivity": 4.01, "refractive_index_at_589_nm": 2.07, "refractive_index_at_589_nm_by_polarisation": {"along a": 2.03, "along b": 2.15, "along c": 2.02}, "birefringence_at_long_wavelengths": 0.105, "birefringence_at_589_nm": 0.127, "abbe_number": 21, "onset_of_direct_absorption_at_1_per_μm_eV": 4.22, "onset_above_band_gap_eV": 0.03, "onset_of_direct_absorption_at_10_per_μm_eV": 4.32, "direct_absorption_at_589_nm_per_μm": 0, "efficiency_of_an_ideal_solar_cell_0.5_μm_thick_by_direct_absorption_percent": 0.0}, "structure": {"origin_choice": 2, "cell": {"a": 10.989, "b": 11.326, "c": 12.477}, "sites": [["Cu", "8f", 0, 0.0205, 0.25], ["Ga", "8h", 0.25, 0, 0.0672], ["P", "16i", 0.0768, 0.1887, 0.3181], ["Cl", "16i", 0.1358, 0.1136, 0.9729], ["Cl", "16i", 0.1378, 0.1108, 0.677]], "relaxed_in": "r²SCAN+rVV10", "starting_structure": "a measured one from the Crystallography Open Database"}, "ground_state": {"method": "r²SCAN+rVV10", "program": "dft", "energy_above_hull_meV_per_atom": 9, "magnetic_order": "none"}, "notes_on_the_results": {"notes": ["Every transition is moved up by 1.01 eV, which makes the least direct gap 4.20 eV, as in HSE06. That is also its band gap, to within 0.02 eV.", "The transition across r²SCAN+rVV10's least direct gap, at a point near k = (0.35, 0, 0), is weak: its Kane energy 2|p|²/m is 0.03 eV, as a mean over polarisations (0.08 along a, 0.00 along b and 0.00 along c). That is summed over the 2 transitions within about 0.03 eV of the lowest. The first transition at that point whose mean Kane energy is 1 eV or more lies 0.92 eV higher.", "The polarisations' onsets lie close together: their spread, from where one reaches 1 per μm to where all do, is 0.06 eV.", "Up to 11 eV, the mean ε₂, smoothed by 0.1 eV, has 5 peaks, of which the lowest in energy and the most prominent are 3.3 at 4.5 eV, 4.7 at 5.3 eV, 4.7 at 6.0 eV and 5.4 at 9.2 eV."]}, "run_times": {"this_property": ["HSE06 single point with band energies (32 atoms, 8 k-points, bands at 7 k-points): 33 s on 32 vCPUs (AMD EPYC).", "r²SCAN+rVV10 single point with independent-particle optics (32 atoms, 32 k-points, 282 bands, k·p interpolation between the k-points): 54 s on 16 vCPUs (AMD EPYC).", "r²SCAN+rVV10 single point with independent-particle optics (32 atoms, 32 k-points, 1 k-point for the optics, 63 empty bands): 41 s on 16 vCPUs (AMD EPYC).", "Together these used 43 vCPU-minutes."]}}